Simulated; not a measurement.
{"formula": "La6MoO12", "space_group": "R-3", "property": "dielectric response", "method": {"name": "r²SCAN perturbation theory, at 0 K", "program": "dft", "known_error": "In our tests against measurements, in r²SCAN, electronic permittivities under 5, in transition metals' compounds, were typically 10% off (4 crystals), and static ones from 20 to 40 were 16% off (20, mostly measured at room temperature)."}, "notes": ["The indices and the reflectance, at normal incidence, hold well below the gap and above the vibrations, and the polarisability is by Clausius and Mossotti's relation. A single permittivity is a mean over directions, and the single index and the reflectance follow from the mean electronic permittivity. The principal indices are listed lowest first, and the birefringence is their spread.", "Tensors have x along a and y in the plane of a and b, and a Born tensor is that of the atom at its site's listed position, with a row for each direction of the field. An element's sites are numbered in the structure's order.", "The listed frequencies are harmonic, at Γ and transverse, with each degenerate set given once. Stability away from Γ wasn't calculated.", "The remaining notes are on the crystal's structure and ground state.", "The gap in r²SCAN is typically 20 to 30% too narrow, by our tests."], "values": {"static_permittivity": 31.6, "electronic_permittivity": 4.58, "ionic_permittivity": 27.1, "refractive_index": 2.14, "principal_refractive_indices": [2.092, 2.164, 2.164], "birefringence": 0.072, "reflectance_below_the_gap": 0.132, "electronic_polarisability_Å3_per_formula_unit": 39.5, "static_permittivity_tensor": [[36.6, 0, 0], [0, 36.6, 0], [0, 0, 21.7]], "electronic_permittivity_tensor": [[4.68, 0, 0], [0, 4.68, 0], [0, 0, 4.38]], "born_charges_e": [{"site": "La", "mean": 4.21, "tensor": [[4.54, 0.24, -0.38], [0.21, 3.97, -0.12], [-0.46, 0.2, 4.13]]}, {"site": "Mo", "mean": 7.91, "tensor": [[8.55, -0.28, 0], [0.28, 8.55, 0], [0, 0, 6.64]]}, {"site": "O1", "mean": -2.79, "tensor": [[-3.04, -0.24, -0.13], [-0.22, -2.77, 0.09], [-0.1, 0, -2.54]]}, {"site": "O2", "mean": -2.74, "tensor": [[-1.96, 0.74, -0.39], [0.66, -3.57, 1.22], [-0.43, 1.28, -2.7]]}], "infrared_active_frequencies_cm-1": [96, 102, 131, 154, 167, 189, 213, 250, 280, 280, 311, 328, 349, 356, 384, 465, 510, 525], "permittivity_that_each_adds": [0.0, 7.1, 6.62, 1.06, 0.25, 0.0, 0.15, 2.97, 1.24, 2.66, 3.96, 0.3, 0.12, 0.01, 0.13, 0.25, 0.07, 0.15], "other_optical_frequencies_cm-1": [84, 107, 120, 126, 167, 177, 209, 216, 281, 287, 310, 365, 388, 400, 440, 479, 568, 722], "highest_polar_longitudinal_frequency_cm-1": 632}, "structure": {"cell": {"a": 10.295, "c": 9.936}, "sites": [["La", "18f", 0.0481, 0.2565, 0.6487], ["Mo", "3a", 0, 0, 0], ["O", "18f", 0.0374, 0.2276, 0.4045], ["O", "18f", 0.0404, 0.1754, 0.8939]], "relaxed_in": "r²SCAN", "starting_structure": "a calculated one from the Alexandria database"}, "ground_state": {"method": "r²SCAN", "program": "dft", "energy_above_hull_meV_per_atom": 8, "magnetic_order": "none"}, "notes_on_the_results": {"notes": ["Of the 27.1 that the ions add to the mean permittivity, 7.10 comes from the vibration at 102 cm⁻¹ (kinetic energy 88% La and 10% O), 6.62 from that at 131 cm⁻¹ (49% O, 28% La and 23% Mo) and 3.96 from that at 311 cm⁻¹ (76% O and 14% Mo). The polar vibrations' mean frequency, weighted by what each adds and taken over inverse squares, is 146 cm⁻¹.", "The lowest optical vibration's kinetic energy is 95% La, and the highest one's 100% O.", "The structure's symmetry forbids piezoelectricity."]}, "run_times": {"this_property": ["r²SCAN DFPT Γ-point phonons, permittivity and Born charges with their ground state (19 atoms, 54 k-points): 4.1 min on 16 vCPUs (AMD EPYC)."]}}